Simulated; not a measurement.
{"formula": "NbCrSi4", "space_group": "C2/m", "property": "optical response and colour of a metal", "method": {"name": "r²SCAN", "program": "dft", "known_error": "In our tests on 21 metals, its reflectance near 633 nm missed the measured one by 4 percentage points in the median, but by 19 to 28 in copper, TiN and AuAl₂, and in an earlier test by 38 in VN."}, "notes": ["The spectrum is that of independent particles, without local fields or spin–orbit coupling. The free electrons' damping isn't calculated, but taken as 0.1 eV. The transitions between bands are smeared by 0.1 eV, and their lifetimes, which would smooth peaks and dips, are left out.", "A reflectance is a flat surface's at normal incidence, and the colour is that of its mirror reflection in daylight. They and ε are means over polarisations. The film is free-standing and has that mean ε, and the sunlight is AM1.5G. The sphere is far smaller than the wavelength, and a value for a range is a mean over photon energy.", "The lowest plasmon is taken as the first energy at which ε₁ rises through zero with an ε₂ under 2, or under 5 if that zero is sharp. The strongest peak of energy loss can lie far higher. Over 8 eV ε₁ often grazes zero, so the plasmon can be many eV wide, and another zero could have counted. Its energy hasn't been tested against measurement.", "The remaining notes are on the crystal's structure and ground state.", "r²SCAN puts the magnetic metals Cr, Fe and Co too low in energy beside many of their compounds, so one that has been made can seem unstable, most of all where that element is among its competing phases."], "values": {"unscreened_plasma_energy_of_free_electrons_eV": 3.66, "least_unscreened_plasma_energy_over_polarisations_eV": 2.62, "polarisation_of_plasmon_and_onset": "in the direction in which the crystal conducts best", "lowest_plasmon_eV": 20.96, "interband_onset_eV": null, "reflectance_percent": {"450 nm": 48, "550 nm": 50, "633 nm": 47, "650 nm": 46}, "permittivity_at_633_nm": {"ε1": 21, "ε2": 16}, "interband_ε2": {"0.5 eV": 20, "0.75 eV": 16, "1 eV": 14, "1.25 eV": 13, "1.5 eV": 14, "2 eV": 16, "3 eV": 18, "5 eV": 27}, "colour_CIELAB": {"L*": 76, "a*": -2, "b*": 1, "C*": 2}, "sunlight_absorbed_by_an_opaque_piece_percent": 52, "daylight_through_a_10_nm_film_percent": 19, "width_of_hyperbolic_range_eV": 0.0, "absorption_of_a_small_sphere_in_water_um2_per_um3": {"400 to 700 nm": 6.8, "700 to 1350 nm": 3.8}, "mean_interband_ε2_from_800_to_2500_nm": 15}, "structure": {"cell": {"a": 8.457, "b": 3.145, "c": 6.406, "beta": 111.85}, "sites": [["Nb", "2a", 0, 0, 0], ["Cr", "2c", 0, 0, 0.5], ["Si", "4i", 0.336, 0, 0.655], ["Si", "4i", 0.3372, 0, 0.1869]], "relaxed_in": "r²SCAN", "starting_structure": "a calculated one from the Alexandria database"}, "ground_state": {"method": "r²SCAN", "program": "dft", "energy_above_hull_meV_per_atom": 113, "magnetic_order": "none"}, "notes_on_the_results": {"notes": ["The free electrons' plasma energy is 3.66 eV (4.6 along b, 3.5 at 6° from c and 2.6 nearly perpendicular to the bc plane). The plasmon is given for light polarised in the direction in which the crystal conducts best. That polarisation's ε₁ first rises through zero at 0.91 eV, but with an ε₂ of 16 that is too damped to count as a plasmon. The lowest zero that is sharp, or has little loss, is the plasmon at 20.96 eV.", "Up to 8 eV, the mean ε₂ of the transitions between bands has local peaks of 21 at 2.3 eV and 27 at 5.0 eV. For light polarised in the direction in which the crystal conducts best, the ε₂ of the transitions between bands is already over 1 at 0.3 eV, the lowest energy that is looked at, so no onset is given. A clear window, in which it stays under 1 just above the plasmon, is looked for only where the plasmon lies under 5 eV.", "At 633 nm, depending on the polarisation, the reflectance runs from 45 to 52%, a contrast of 7 points.", "Between 0.5 and 5 eV, a small sphere of it in water absorbs with its most prominent peak at 0.82 eV, where its cross-section for each volume is 4.8 μm² per μm³ and ε is 2.0 + 9.9i for the polarisation that absorbs most. By 5 eV that cross-section has risen further, to 19. The sphere's plasmon needs ε₁ near −3.5 and a small ε₂.", "From 0.40 eV to 0.90 eV, ε₁ is negative for one polarisation and positive for another, and that is the widest of several such stretches. But to count as hyperbolic it has to be larger in size than ε₂ in both, and no such range is 0.05 eV wide. Within that stretch it comes nearest at 0.77 eV, where ε is −8.7 + 17i along b and 13 + 27i nearly perpendicular to the bc plane."]}, "run_times": {"this_property": ["r²SCAN single point with independent-particle optics (6 atoms, 768 k-points, 384-point k-mesh for the optics, 58 bands, k·p interpolation between the k-points): 65 s on 4 vCPUs (Intel Xeon)."]}}